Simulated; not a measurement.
{"formula": "Cs2NpNb3O12", "space_group": "R-3m", "property": "spin–orbit splittings at the band edges", "method": {"name": "r²SCAN with spin–orbit coupling", "program": "dft", "known_error": "In our tests on 11 semiconductors with no atom heavier than tellurium, r²SCAN's split-off energies were typically 5% under the measured ones (in Carrier and Wei, arXiv:cond-mat/0403409), while its gaps are usually too narrow, and its spin splittings have had only one test against measurement (Sakano et al., arXiv:1205.3005)."}, "notes": ["The bands, and so the gap, were made self-consistent with spin–orbit coupling, with no atom moved.", "The crystal has an inversion, which with time reversal keeps every level twofold, so no band's spins are split.", "Coordinates of k are in the reciprocal axes of the conventional cell.", "The remaining notes are on the crystal's structure and ground state.", "Where empty 5f levels set the gap, that in r²SCAN can be far narrower than a hybrid functional's, and we haven't tested it against measurement.", "With spin–orbit coupling a gap in r²SCAN is usually too narrow, so it needn't be nearer the real one than the gap without."], "structure": {"cell": {"a": 7.417, "c": 18.822}, "sites": [["Cs", "6c", 0, 0, 0.3852], ["Np", "3a", 0, 0, 0], ["Nb", "9d", 0.5, 0, 0.5], ["O", "18h", 0.1242, 0.8758, 0.1845], ["O", "18h", 0.1271, 0.8729, 0.938]], "relaxed_in": "r²SCAN", "starting_structure": "a calculated one from the Alexandria database"}, "values": {"r²SCAN_gap_without_the_coupling_eV": 0.96, "r²SCAN_gap_with_the_coupling_eV": 0.79, "valence_top_at": "near k = (0.08, 0.02, 1.5)", "conduction_bottom_at": "zone-boundary point k = (0, 0, 1.5)", "valence_spin_splitting_meV": 0, "valence_spin_splitting_coefficient_α_eV_Å": 0, "conduction_spin_splitting_meV": 0, "conduction_spin_splitting_coefficient_α_eV_Å": 0}, "ground_state": {"method": "r²SCAN", "program": "dft", "energy_above_hull_meV_per_atom": 21, "magnetic_order": "none"}, "notes_on_the_results": {"notes": ["Without the coupling, neither edge is a threefold level that lies clear of the other bands, so no split-off energy is given."]}, "run_times": {"this_property": ["r²SCAN+SOC single point with band energies (18 atoms, 4×4×4 k-mesh, with a search for the band edges over many further k-points): 2.3 min on 16 vCPUs (AMD EPYC)."]}}